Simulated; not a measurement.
{"property": "capture of carriers at a defect's level", "host": "wurtzite AlN", "formula": "AlN", "space_group": "P6_3mc", "defect": "Ir on a site of Al", "symbol": "Ir_Al", "level": "(-3/-4)", "series": ["Capture at the levels of Ir_Al in wurtzite AlN", "Capture at the (-3/-4) level of Ir_Al in wurtzite AlN, alone and with a neighbouring defect", "Capture at the (-3/-4) level of defects on a site of Al in wurtzite AlN", "Capture at the (-3/-4) level of Ir on a cation's site, in several hosts"], "method": "Every value is calculated by DFT, and not measured, in our plane-wave PAW DFT code. Each is under its method's name: the screened hybrid HSE06; DD-r²SCAN, which is r²SCAN with a share of 1/ε∞ = 0.236 of unscreened exact exchange; the middle-range hybrid HISS; or plain r²SCAN, whose gap is too narrow. The cell has 160 sites, on r²SCAN's lattice, with one mean-value k-point and smooth cutoffs centred on 480 eV (HSE06 and HISS) and 570 eV (DD-r²SCAN and r²SCAN). Each charge's start came from a search of many sites, shapes and spins in r²SCAN and HSE06. HSE06 relaxed those starts. To find two states that a downhill path joins, one charge's structure is then given the other charge and relaxed. Each method relaxed both states at those spins, and followed each along the line through the minima, with closed shells kept unpolarised. Lower electronic states were searched for at both minima's structures, and not at the other points. The points take a looser SCF tolerance than the default, which moved a test's energy by under 0.2 meV. Where the carrier leaves its orbital on the defect, the difference of the two curves is extended as a straight line. Levels have Kumagai and Oba's correction (Phys. Rev. B 89, 195205), and count from that method's own band edges. The ions beyond the cell are added, as a second vibration that a point charge displaces, to the relaxation energies, Huang–Rhys factors, light, barriers and cross-sections. Cross-sections follow Alkauskas, Yan and Van de Walle (Phys. Rev. B 90, 075202), on each method's anharmonic curves. All take HSE06's electron–phonon coupling with the bands within 26 meV of the edge, uncorrected for the cell's charge, and a point charge's Sommerfeld factor at HSE06's harmonic mean mass. That analysis is by our own code. There is no spin–orbit coupling, dispersion term, vibrational entropy or narrowing of the gap by vibrations.", "lab_check": {"result": "This kind missed most of the marks that were set before it was compared with measurements. Only its levels passed. The figures are HSE06's, mostly for Si, Ge and GaN, and no gate oxide or silicon nitride was checked.", "levels": "Passed in HSE06 and DD-r²SCAN, and missed in the other two. 55 of 57 were found, and missed by 0.13 eV on average (10% of the gap), and by up to 0.67. DD-r²SCAN's missed by 0.13, HISS's by 0.18 and r²SCAN's by 0.28. Differences within a host missed by 0.14 eV, which is 90% of their mean size, though those over 0.2 eV had the right sign in 93% of pairs. The only three in oxides (Ga₂O₃ and ZnO) were all about 0.4 eV too shallow (34 to 71% of their depth). HSE06's gaps of GaN and AlN are 8% too narrow, and the other hybrids' 5 to 16% too wide. Oxides' gaps may be further off.", "relaxation_energies": "Missed. 20 were too large by 0.17 eV on average (53% of the measured mean), as an offset and not a factor, and the other hybrids' were larger still. In GaN about 0.07 eV of that comes from how the measured ones are defined. Changes within a host were good to 28%, and those over 0.1 eV had the right sign in 96% of pairs. Ten phonon energies were 37% too low, largely as they leave out the ions beyond the cell.", "light": "Missed. All 16 energies were too low, by 0.45 eV on average (17%; DD-r²SCAN's missed by 12% and HISS's by 11%) and by up to 1.3 in ZnO, though changes over 0.2 eV within a host all had the right sign. Ten widths in GaN were within 11% on average, but their order was unreliable.", "cross_sections": "Missed badly. 30 of 44 got a value. The 16 that release under three times their relaxation energy were off by a median factor of 10, and by up to 10⁵. The other 14 were off by a median factor of about 6,000, and by up to 10¹⁰ or more, nearly all too low, as were all 7 at attractive centres.", "barriers": "Missed. The cross-sections' own had a value for only 11, which missed by 0.02 eV on average, or as much as their size. Of the 16 classical barriers on the curves, 8 were under 0.1 eV, and the rest were 0.12 to 2.3 eV. So a high barrier or a small cross-section here doesn't show that the real capture is slow."}, "known_error": "A random sample, of 69 levels of 25 defects, was repeated in HSE06 in a cell about twice as large, at one k-point. In gaps over 2 eV the levels moved by 0.3% of the gap on average, the relaxation energies by 1.5% of their mean and the barriers by 5% of theirs. In narrower gaps those were 1.3%, 7% and 27%, the last mostly in a few cases. Cross-sections typically moved under twofold, but at worst by over 10⁵ (in Ge). By the later, fuller set of those repeats, about one in nine distances between the minima, and one in seven Huang–Rhys factors, moved by 10% or more. Searching 26 crossings in all coordinates changed their barriers by about 20% of their mean, and lowered 5 by over 0.1 eV. In a small cell, VASP's HSE06 repeated 172 sums of the two relaxation energies to 0.3% of their mean in the wider gaps, and to 0.5% in the narrower. In one more it ended in another electronic state, and was 55% higher. A barrier that rests on an extended curve is rough. Searching 47 defects again, with three times the random moves, found a state that was over 0.1 eV lower at 5 of their 154 stable charges (3%), all in oxides.", "definitions": "Q is the mass-weighted distance along the straight line from the higher charge's minimum (x = 0) to the lower's (x = 1). A charge's relaxation energy is its energy at the other's structure above its own minimum. Its phonon energy is from the cell's curvature along Q about that minimum, and its Huang–Rhys factor counts the phonons in its relaxation. A barrier on the curves is the least classical energy at which the two states meet, with the carrier at its band's edge. Tunnelling or a crossing off the line can make a real activation energy far lower, and a repulsive centre's field adds to it. Marcus's is (released − λ)²/4λ, for the mean relaxation energy λ, where the two are within twofold. A capture is inverted if it releases more than the final charge's relaxation energy. Light's energies are vertical ones, between the level and that band's edge. They're given where they lie in the gap and both charges keep the carrier on the defect, and don't show that it glows. A width is at half height, for a Gaussian. It takes one vibration along the line for all those in the cell, and so is narrower than they would give wherever soft and stiff ones both take part. A cross-section is for direct capture by many phonons alone, into one final structure, and is the coefficient over √(3kT/m), with the density-of-states mass. It leaves out capture through excited or hydrogen-like states, other vibrations, Auger capture and light, so a real one can be far larger. The carrier is taken to be in its band, though many oxides trap holes by themselves. A host's atom between the sites, with an empty site beside it, has sometimes just swung aside by about 1 Å, with its bonds whole. A small v is a vacancy.", "notes_with_values_in_HSE06_unless_they_name_another_method": ["Some of these results are doubtful; see the notes after them."], "band_gap_eV": {"HSE06": 5.59, "DD-r²SCAN": 6.65, "HISS": 6.62, "r²SCAN": 4.91}, "level_above_valence_band_eV": {"HSE06": 5.55, "DD-r²SCAN": 6.16, "HISS": 6.27, "r²SCAN": 4.96}, "distance_between_the_minima_u½Å": {"HSE06": 4.69, "DD-r²SCAN": 4.17, "HISS": 2.69, "r²SCAN": 4.99}, "longest_move_of_an_atom_Å": {"HSE06": 0.29, "DD-r²SCAN": 0.26, "HISS": 0.22, "r²SCAN": 0.31}, "part_of_each_relaxation_energy_from_ions_beyond_the_cell_eV": 0.2, "states": [{"charge": -3, "net_spin_μB": 1, "structure_in_HSE06": "One Ir lies 0.53 Å from a 4-fold site of Al, with 4 N at 2.04 to 2.57 Å and 2 Al at 2.50 to 2.55 Å.", "relaxation_energy_eV": {"HSE06": 0.81, "DD-r²SCAN": 0.86, "HISS": 0.87, "r²SCAN": 0.81}, "phonon_energy_meV": {"HSE06": 15, "DD-r²SCAN": 17, "HISS": 28, "r²SCAN": 14}, "Huang_Rhys_factor": {"HSE06": 42.0, "DD-r²SCAN": 40.0, "HISS": 26.0, "r²SCAN": 44.0}}, {"charge": -4, "net_spin_μB": 0, "structure_in_HSE06": "One Ir lies 0.58 Å from a 4-fold site of Al, with 4 N at 2.13 to 2.51 Å and 3 Al at 2.40 to 2.58 Å. Of the host's other atoms, these have drawn together: Al–N from 3.08 to 2.16 Å.", "relaxation_energy_eV": {"HSE06": 0.91, "DD-r²SCAN": 0.92, "HISS": 0.8, "r²SCAN": 0.89}, "phonon_energy_meV": {"HSE06": 20, "DD-r²SCAN": 22, "HISS": 28, "r²SCAN": 19}, "Huang_Rhys_factor": {"HSE06": 37.0, "DD-r²SCAN": 35.0, "HISS": 23.0, "r²SCAN": 38.0}}], "electron_capture": {"reaction": "Ir_Al(-3) + e⁻ → Ir_Al(-4)", "centre": "repulsive", "energy_released_eV": {"HSE06": 0.05, "DD-r²SCAN": 0.48, "HISS": 0.35, "r²SCAN": -0.05}, "barrier_on_the_curves_eV": {"DD-r²SCAN": 0.05, "HISS": 0.07}, "Marcus's_barrier_eV": {"HSE06": 0.19, "DD-r²SCAN": 0.05, "HISS": 0.07, "r²SCAN": 0.24}, "absorbed_light_that_frees_the_carrier_eV": {"HSE06": 0.86, "DD-r²SCAN": 1.34, "HISS": 1.22, "r²SCAN": 0.76}, "doubts_on_the_cross_section": "A point charge overstates the repulsion of so heavy or weakly screened a carrier.", "direct_multiphonon_cross_section_at_300_K_cm²": {"HSE06": 7.2e-24, "DD-r²SCAN": 3.7e-21, "HISS": 1.1e-21, "r²SCAN": "under 1e-24"}, "its_range_among_the_hybrids_in_decades": 2.7, "in_HSE06": {"coupling_eV_per_u½Å": 0.022, "coupling_taken_at": "Ir_Al(-4)", "Sommerfeld_factor_at_300_K": 3.2e-06, "coefficient_at_300_K_cm³_per_s": 1.5e-16, "cross_section_cm²": {"150 K": "under 1e-24", "450 K": 3.3e-22}, "its_activation_energy_near_300_K_eV": 0.28}}, "hole_capture": {"reaction": "Ir_Al(-4) + h⁺ → Ir_Al(-3)", "centre": "attractive", "energy_released_eV": {"HSE06": 5.55, "DD-r²SCAN": 6.16, "HISS": 6.27, "r²SCAN": 4.96}, "barrier_rests_on_an_extended_curve_in": "HSE06, DD-r²SCAN, HISS and r²SCAN", "barrier_on_the_curves_eV": {"HSE06": "over 2.5", "DD-r²SCAN": "over 2.5", "HISS": "over 2.5", "r²SCAN": "over 2.5"}, "Marcus's_barrier_eV": {"HSE06": "over 2.5", "DD-r²SCAN": "over 2.5", "HISS": "over 2.5", "r²SCAN": "over 2.5"}, "emitted_light_eV": {"HSE06": 4.73, "DD-r²SCAN": 5.31, "HISS": 5.4, "r²SCAN": 4.15}, "its_width_at_0_K_eV": {"HSE06": 0.42, "DD-r²SCAN": 0.43, "HISS": 0.48, "r²SCAN": 0.41}, "doubts_on_the_cross_section": "In HSE06 the capture releases over three times its relaxation energy, where one vibration gives far too little, and other routes usually take over. An attractive centre often captures much faster through its hydrogen-like states.", "direct_multiphonon_cross_section_at_300_K_cm²": {"HSE06": "under 1e-24", "DD-r²SCAN": "under 1e-24", "HISS": "under 1e-24", "r²SCAN": "under 1e-24"}, "in_HSE06": {"coupling_eV_per_u½Å": 0.06, "coupling_taken_at": "Ir_Al(-3)", "Sommerfeld_factor_at_300_K": 63.0}}, "agreement_between_methods": {"the_level_lies": {"in the gap's upper half": "HSE06, DD-r²SCAN and HISS", "outside the gap": "r²SCAN"}, "the_lower_barrier_on_the_curves_is": {"the electron's": "HSE06, DD-r²SCAN, HISS and r²SCAN"}, "the_electron's_capture_is": {"not inverted": "HSE06, DD-r²SCAN, HISS and r²SCAN"}, "the_hole's_capture_is": {"inverted": "HSE06, DD-r²SCAN, HISS and r²SCAN"}, "range_of_λ_among_the_hybrids_as_percent_of_its_mean": 7}, "atoms_in_HSE06": {"orbital_that_takes_the_carrier": "By Löwdin's projections at x = 0.5 and one k-point, which can make like atoms differ, it has 72% on Ir1 (mostly d) and 7% on N1 (mostly p), and 1% on the half of the atoms that is furthest from the defect.", "bonds_and_near_distances_that_change_most_Å_from_-3_to_-4": ["Al3–N2 2.609 → 2.158", "N3–Ir1 2.299 → 2.505", "Al2–Ir1 2.784 → 2.579", "Al1–Ir1 2.548 → 2.404", "Al3–N5 1.972 → 2.112", "Al2–N4 1.956 → 2.064"], "columns": "atom | place at x = 0, in Å from the defect's middle | move to x = 1, in Å | moments at x = 0 and 1, in μB | Bader charges likewise", "nearest_atoms": ["Ir1 | 0.00 0.00 0.00 | 0.16 -0.06 0.23 | 0.69 0.00 | -0.53 -1.10", "N1 | 0.21 1.76 -1.00 | -0.05 -0.13 -0.06 | 0.08 0.00 | -2.19 -2.23", "N2 | 0.16 -0.58 2.10 | 0.00 0.01 0.27 | 0.03 0.00 | -2.27 -2.34", "N3 | -1.52 -1.53 -0.80 | -0.05 0.03 -0.06 | 0.05 0.00 | -2.31 -2.37", "Al1 | 0.15 1.27 2.20 | 0.01 0.04 0.01 | 0.01 0.00 | 2.48 2.47", "Al2 | 1.73 2.18 -0.12 | -0.09 -0.15 0.05 | 0.02 0.00 | 2.48 2.46", "N4 | 1.77 4.04 -0.72 | -0.03 -0.05 0.01 | 0.00 0.00 | -2.48 -2.47", "Al3 | 0.17 -0.48 4.70 | 0.00 0.00 -0.18 | 0.00 0.00 | 2.48 2.49", "N5 | 0.17 -0.48 6.68 | -0.01 0.00 -0.04 | 0.00 0.00 | -2.48 -2.47"]}, "curves_in_HSE06": {"columns": "x | Q in u½Å | the cell's energy in eV above its own minimum, of Ir_Al(-3) | of Ir_Al(-4). Brackets mark a point that the curve leaves out, as one charge's electrons are changing their state there or before it, and a dash one that wasn't obtained.", "points": ["-1.81 | -8.49 | 2.635 | –", "-1.40 | -6.58 | 1.445 | (2.851)", "-0.97 | -4.55 | 0.632 | 1.988", "-0.49 | -2.28 | 0.148 | 1.288", "0.00 | 0.00 | 0.000 | 0.705", "0.25 | 1.17 | 0.037 | 0.439", "0.50 | 2.35 | 0.147 | 0.215", "0.75 | 3.52 | 0.334 | 0.059", "1.00 | 4.69 | 0.614 | 0.000", "1.39 | 6.53 | 1.323 | 0.190", "1.68 | 7.88 | (2.136) | 0.648", "1.95 | 9.15 | – | 1.460", "2.20 | 10.30 | – | 2.676"]}, "host_crystal": {"primitive_cell_Å": ["3.1071 0.0000 0.0000", "-1.5536 2.6908 0.0000", "0.0000 0.0000 4.9789"], "supercell_matrix": [[-4, 0, 0], [1, -2, 2], [2, 5, 0]], "nearest_image_Å": 12.4, "means_over_directions_in_r²SCAN": {"optical_permittivity": 4.24, "static_permittivity": 8.23, "mean_longitudinal_optical_phonon_meV": 113}, "masses_of_one_band_and_valley_in_HSE06": {"electron": {"density_of_states": 0.3, "harmonic_mean": 0.3}, "hole": {"density_of_states": 1.6, "harmonic_mean": 0.64}}}, "notes_on_the_results": {"notes_with_values_in_HSE06_unless_they_name_another_method": ["In HSE06, DD-r²SCAN, HISS and r²SCAN the charge correction of Ir_Al(-4) is large or fits poorly, so the level is less sure.", "In r²SCAN the level lies outside the gap, so one of the two charges would give up its carrier to a band."]}, "run_times": ["HSE06 relaxation and search for lower electronic states in our DFT code, 3 runs (160 atoms): 17 to 33 s each on one H100.", "HSE06 in our DFT code: both charges' relaxations, the points of both curves, and the searches for lower electronic states (160 atoms): 150 s on one H100.", "HSE06 relaxation of the perfect supercell, and band edges in the primitive cell, in our DFT code (160 atoms): 16 s on one H200.", "HSE06 electron–phonon couplings with the band edges in our DFT code (160 atoms): 93 s on one H100.", "DD-r²SCAN in our DFT code: both charges' relaxations, the points of both curves, and the searches for lower electronic states (160 atoms): 190 s on one H100.", "DD-r²SCAN relaxation of the perfect supercell, and band edges in the primitive cell, in our DFT code (160 atoms): 19 s on one H100.", "HISS in our DFT code: both charges' relaxations, the points of both curves, and the searches for lower electronic states (160 atoms): 189 s on one H100.", "HISS relaxation of the perfect supercell, and band edges in the primitive cell, in our DFT code (160 atoms): 34 s on one H200.", "r²SCAN in our DFT code: both charges' relaxations, the points of both curves, and the searches for lower electronic states (160 atoms): 709 s on 32 vCPUs (AMD EPYC 9755).", "r²SCAN relaxation of the perfect supercell, and band edges in the primitive cell, in our DFT code (160 atoms): 27 s on 32 vCPUs (Intel Xeon)."]}